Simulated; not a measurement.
{"formula": "Ba2SrZn2P4", "space_group": "C2/m", "property": "relaxed structure and formation energy", "method": {"name": "r²SCAN+rVV10", "program": "dft", "known_error": "On compounds with a large volume per atom in our tests, it missed measured formation enthalpies by 0.06 eV per atom and volumes by 1.7% on average. Its competing phases and elements may have used one too. Put on one zero, their energies agreed within 0.13 meV per atom in nine of ten, but about one magnetic run in fifty ended in another state."}, "notes": ["A learned potential took the relaxation's first steps, and DFT finished it. No distortion of lower symmetry was looked for, except any that an order of spins or orbitals brings, so the crystal may be unstable against one.", "The hull is built from a list of measured and predicted phases of these elements, in the same method. Most of those were relaxed by a learned potential and then loosely by DFT, which in a few left the potential's cell as it was.", "A label such as P1 counts that element's sites, in the structure's order.", "Our list of phases has no other structure of this formula, so none was compared."], "caution": "Some of these results are doubtful; see the notes after them.", "values": {"formation_energy_eV_per_atom": -1.037, "energy_above_hull_meV_per_atom": 2, "cohesive_energy_eV_per_atom": 3.7, "band_gap_eV": 0.05, "gap_is_direct": false, "least_direct_gap_eV": 0.13, "density_g_per_cm3": 4.66, "volume_Å3_per_atom": 24.45, "magnetic_order": "none", "dimensions_of_bonding": 3, "is_polar": false, "nearest_neighbours_Å": {"P–P": 2.26, "Zn–P": 2.49, "Sr–P": 3.02, "Ba–P": 3.27}, "neighbours": {"Ba": "7 P (2 at 3.27, 4 at 3.29 and 1 at 3.33 Å) and 2 Zn at 3.30 Å [1 more P at 3.65 Å]", "Sr": "6 P (2 at 3.02 and 4 at 3.15 Å) [SrP₆ octahedron, angles 84 to 96°]", "Zn": "4 P (3 at 2.49 and 1 at 2.54 Å) [ZnP₄, with angles of 97, 111, 118 and 122°]", "P1": "3 Zn at 2.49 Å, 1 Sr at 3.02 Å and 3 Ba (2 at 3.27 and 1 at 3.33 Å)", "P2": "1 P at 2.26 Å, 1 Zn at 2.54 Å (P–P–Zn 122°), 2 Sr at 3.15 Å and 4 Ba at 3.29 Å"}, "shortest_distances_of_other_pairs_Å": {"Zn–Zn": 3.3, "Sr–Zn": 3.56, "Ba–Sr": 3.74}, "lowest_mixture_of_other_formulas": [{"formula": "BaZn2P2", "space_group": "Pnma", "share_of_atoms": 0.37, "formation_energy_eV_per_atom": -0.853, "structure_is_by_analogy": true}, {"formula": "Ba3P4", "space_group": "Fdd2", "share_of_atoms": 0.259, "formation_energy_eV_per_atom": -1.186, "structure_is_from": "the Materials Project"}, {"formula": "Sr2ZnP2", "space_group": "Cmc2_1", "share_of_atoms": 0.185, "formation_energy_eV_per_atom": -1.119, "structure_is_from": "Alexandria"}, {"formula": "BaSrZnP2", "space_group": "Cmc2_1", "share_of_atoms": 0.185, "formation_energy_eV_per_atom": -1.122, "structure_is_by_analogy": true}], "energy_above_that_mixture_meV_per_atom": 2}, "structure": {"cell": {"a": 16.114, "b": 4.354, "c": 6.77, "beta": 112.12}, "sites": [["Ba", "4i", 0.1451, 0, 0.5799], ["Sr", "2a", 0, 0, 0], ["Zn", "4i", 0.3314, 0, 0.0373], ["P", "4i", 0.2023, 0, 0.1554], ["P", "4i", 0.4882, 0, 0.3244]], "relaxed_in": "r²SCAN+rVV10", "before_relaxation": {"source": "a calculated one, made by putting other elements into a structure from the Materials Project or the Crystallography Open Database and relaxing it with the learned potential PET-OMat", "space_group": "C2/m", "cell": {"a": 16.295, "b": 4.384, "c": 6.854, "beta": 111.8}, "sites": [["Ba", "4i", 0.1442, 0, 0.5803], ["Sr", "2a", 0, 0, 0], ["Zn", "4i", 0.3305, 0, 0.035], ["P", "4i", 0.2014, 0, 0.1557], ["P", "4i", 0.4885, 0, 0.3251]]}}, "notes_on_the_results": {"notes": ["With a gap as narrow as this crystal's, r²SCAN+rVV10 can put the wrong valley lowest, as it does in Ge.", "Through its 7 P, Ba shares faces with 3 Ba and 1 Sr, edges with 4 Ba, 1 Sr and 3 Zn, and corners with 6 Sr and 7 Zn. Through its 6 P, Sr shares faces with 2 Ba, edges with 2 Ba, 2 Sr and 4 Zn, and corners with 12 Ba and 2 Zn. Through its 4 P, Zn shares edges with 3 Ba, 2 Sr and 2 Zn, and corners with 7 Ba, 1 Sr and 2 Zn (Zn–P–Zn 122°).", "The formation energy is relative to bcc Ba, fcc Sr (ferromagnetic in r²SCAN+rVV10, unlike the real metal; the moments lower that metal by about 8 meV per Sr atom), hcp Zn and black P (measured enthalpies usually start from red P or else from white P, which lies higher).", "No moments survive from a start with parallel spins.", "The band gap is indirect, from the zone-boundary point k = (1, 0, −0.5) to the zone-boundary point k = (0, 0, 0.5). The least direct gap lies at the zone-boundary point k = (0, 0, 0.5). Here k is in the reciprocal axes of the conventional cell.", "In r²SCAN+rVV10, a gap as narrow as this crystal's is often half the real one, or less."]}, "run_times": {"relaxation_and_ground_state": ["The learned potential PET-MAD, first guess at the structure, which DFT may not use (9 atoms): 11 s on 4 vCPUs (Intel Xeon).", "r²SCAN+rVV10 single point, 3 runs (9 atoms): from 13 s (48 k-points, spin-polarised) to 16 s (192 k-points) on 4 vCPUs (AMD EPYC), summing to 42 s.", "r²SCAN+rVV10 single point, 2 runs (9 atoms): 8 s (160 k-points, spin-polarised, light settings) and 11 s (432 k-points) on 16 vCPUs (AMD EPYC).", "r²SCAN+rVV10 relaxation (9 atoms, 96 k-points, 5 steps): 9 s on 16 vCPUs (AMD EPYC).", "r²SCAN+rVV10 single point with band energies, 2 runs (9 atoms, 243 k-points): 7 s (bands at 11 k-points) and 14 s (bands at 284 k-points) on 16 vCPUs (AMD EPYC).", "Together these used 17 vCPU-minutes."]}}